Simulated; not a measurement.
{"material": "amorphous SiO₂/largely crystalline HfO₂ with an oxide layer of 50% Al and 50% Be, at 3.6×10¹⁴ cations/cm²", "family": "thinner and thicker dipole layers between amorphous silica and largely crystalline hafnia", "design": {"dopant": "Be", "codopant": "Al", "share": 50, "cations": 4}, "added_cations_1e14_per_cm2": {"Al": 1.81, "Be": 1.81}, "method": "Learned potentials made this structure. NEP89 quenched the two films, and PET-MAD relaxed them, and then, with every mass set to 25 u, melted the middle of the stack at 5000 K, held it at 3200 K for 4.5 ps, cooled it to 1400 K in 9 ps and then to 100 K, and relaxed it. r²SCAN at 500 eV (PAW, Γ point, dipole correction) then relaxed it for up to 12 steps, towards 0.12 eV/Å. Atoms tagged 0 stayed where the potentials put them, and those tagged 2 moved as one body. The undoped stacks' and crystalline oxides' values were calculated beforehand in the DFT code, with the same PAW files. A threshold shift is the vacuum step of a blank, which is the same stack with a layer of HfO₂, less this stack's. The blank's layer has as many cations as this one. What HSE06 adds to the blank is taken from a blank with eight. No cell was tested for whether bonds still join the silica to the hafnia.", "check_against_measurements": "At this dose the method failed its check. With La, Al and Y, mean shifts from the blank were 0.165 V off, where predicting no shift gives 0.166, though the three came out in the measured order. From the stack with no layer, which wasn't the check's zero, they were 0.05 V off. The measured values were interpolated or scaled from other doses, and the other elements and quantities are unchecked at this one. Measured with Al alone, in other stacks: +40 mV for each 10¹⁴/cm² (Suarez-Segovia et al., IEEE Electron Device Letters), and +0.12 V for 0.56 nm of its oxide (Zheng et al., IEEE Transactions on Electron Devices, 2022). No measured shift was compared for Be.", "limits": "There is no silicon channel, gate metal or fixed charge, and the layer was put at the interface by hand. The potentials have no explicit long-range electrostatics. PET-MAD's energies favour large dipoles more than r²SCAN's do, so it probably exaggerates differences between layers. The slab's free faces can set its gap. The melt's height is fixed by an assumed volume for each oxide, which the added thickness mostly repeats.", "note": "This is one small glass. Its step scatters from glass to glass by 0.6 to 1.2 V, depending on the layer, so only the mean of many is a prediction. A state's shares are as the DFT code divides it among the atoms, and another division would give other shares.", "zero_of_the_shifts": "The blank only adds HfO₂ to HfO₂, which should shift nothing, yet its vacuum step lies 0.21 ± 0.05 V from that of the stack with no layer, for an unknown cause. So the zero of these shifts is unsure by about that much, and those from the blank were mostly more negative than the measured ones.", "threshold_shift_of_all_cells_V": {"mean": 0.135, "standard_error": 0.071, "cells": 126, "mean_from_the_stack_with_no_layer": 0.341}, "r2SCAN": {"vacuum_step_hafnia_less_silica_eV": 0.135, "slab_gap_eV": 3.25, "highest_filled_state_shares": {"O": 0.96, "Si": 0.0, "Hf": 0.04, "Be": 0.0, "Al": 0.0}, "lowest_empty_state_shares": {"O": 0.52, "Si": 0.48, "Hf": 0.0, "Be": 0.0, "Al": 0.0}, "threshold_shift_V": -2.127, "largest_force_left_eV_per_angstrom": 0.097, "dopants": {"Al": {"effective_coordination_number": 4.7, "oxygen_bond_angstrom": 1.856, "share_of_its_oxygens_on_Si": 0.4, "share_of_its_oxygens_on_Hf": 0.9}, "Be": {"effective_coordination_number": 2.93, "oxygen_bond_angstrom": 1.523, "share_of_its_oxygens_on_Si": 0.67, "share_of_its_oxygens_on_Hf": 0.5}}, "Si_O_Si_bridges": 42, "oxygens_on_one_Si": 11, "O_O_bonds": 0}, "structure_from_the_learned_potentials": {"cell_angstrom": [10.5, 10.5, 27.0], "elements": "O O O Si O Si O Si O O O Si Si O Si O Si O O Si O O O Si Si O O O Si Si O Si O Si O Si O Si O Si O O Si O Si O O O O Si O O O O O O O O O O Si O Si O Si O O O O O Si O Hf Hf O Hf O O O O O O Hf O Hf Hf O Hf O Hf O O O O O Hf Hf Hf O O Hf O Hf O O O O Hf Hf O O O Hf O O O Hf O O Hf O O O Hf O O O O O O Hf O Hf O O O Hf O O Hf O O Hf O O O Be Al O Be O O Al", "tags": "111010011010001111101001000000111001010101100100101101010011110010001110222112122122121111221112111212121121212122121122212221212111212212121221111111111", "positions_angstrom": [[2.433, 5.974, 9.757], [4.146, 3.75, 13.44], [4.584, 0.158, 9.642], [3.048, 6.274, 8.34], [7.689, 6.231, 11.476], [3.704, 4.766, 5.874], [3.866, 1.414, 7.385], [4.506, 0.613, 11.24], [0.907, 9.294, 12.449], [5.513, 8.206, 5.26], [9.64, 2.083, 14.248], [8.765, 9.824, 6.192], [5.03, 0.634, 8.202], [2.208, 0.648, 5.436], [2.238, 9.311, 11.52], [5.558, 7.354, 12.544], [5.636, 7.746, 8.676], [5.699, 10.417, 12.018], [8.351, 1.627, 9.735], [8.962, 6.721, 6.384], [2.037, 2.466, 15.792], [8.94, 5.704, 7.663], [10.147, 10.12, 5.348], [2.701, 4.831, 10.832], [7.987, 1.631, 8.179], [7.657, 6.452, 5.413], [0.04, 3.918, 8.82], [5.44, 9.821, 7.31], [5.764, 9.775, 5.703], [8.961, 4.293, 8.46], [10.082, 10.255, 9.674], [6.814, 7.577, 11.649], [1.327, 1.478, 8.717], [3.611, 1.467, 5.784], [2.461, 5.691, 5.271], [9.464, 3.643, 13.681], [8.666, 0.412, 7.382], [9.514, 0.943, 10.611], [1.766, 6.825, 7.518], [1.036, 10.373, 8.958], [6.324, 6.992, 7.457], [8.044, 4.39, 9.78], [4.952, 3.63, 12.016], [6.371, 1.542, 8.252], [6.106, 6.777, 5.852], [9.123, 4.052, 12.166], [8.414, 3.063, 7.53], [5.112, 5.533, 5.448], [4.311, 4.79, 11.058], [1.471, 6.856, 5.909], [6.401, 8.003, 10.008], [1.961, 9.469, 9.893], [4.819, 0.511, 5.108], [2.259, 3.434, 10.161], [8.879, 8.308, 6.788], [8.359, 4.302, 14.663], [3.632, 4.993, 7.495], [3.628, 3.132, 5.462], [3.178, 8.044, 11.668], [0.118, 2.105, 10.867], [8.4, 9.905, 13.037], [0.52, 4.057, 14.169], [1.202, 9.896, 5.854], [1.726, 8.403, 5.375], [7.824, 4.637, 11.372], [1.096, 9.805, 7.459], [4.09, 7.516, 8.538], [7.354, 10.024, 5.376], [8.946, 0.475, 11.993], [4.671, 2.223, 11.303], [0.916, 2.769, 9.617], [10.402, 6.494, 5.642], [4.22, 9.381, 21.458], [9.477, 9.376, 21.47], [5.367, 0.628, 21.892], [5.414, 9.289, 17.659], [1.81, 4.285, 18.274], [0.441, 2.376, 20.074], [3.041, 0.233, 11.806], [5.692, 5.88, 20.073], [5.363, 4.131, 21.888], [6.3, 0.537, 18.307], [4.216, 5.878, 21.458], [8.223, 2.377, 19.887], [3.176, 0.488, 15.359], [1.558, 0.628, 20.356], [1.026, 10.496, 15.611], [2.598, 2.486, 17.781], [10.386, 4.417, 16.648], [3.006, 7.685, 15.619], [0.444, 9.378, 20.075], [8.218, 5.88, 19.887], [9.307, 9.976, 17.011], [3.456, 6.607, 13.957], [2.303, 5.646, 16.027], [1.553, 7.627, 20.352], [2.563, 4.784, 14.01], [5.837, 2.388, 17.655], [8.725, 6.33, 16.594], [2.927, 0.633, 21.831], [0.726, 9.537, 17.384], [0.12, 7.623, 21.886], [0.361, 6.343, 16.947], [5.363, 7.629, 21.889], [7.077, 2.23, 16.132], [3.603, 9.442, 16.678], [8.181, 0.629, 21.849], [8.387, 4.069, 16.635], [4.218, 2.378, 21.46], [1.961, 7.364, 17.948], [2.966, 5.875, 19.869], [9.514, 2.23, 16.698], [1.554, 4.126, 20.353], [2.972, 9.389, 19.87], [4.721, 0.804, 14.347], [5.698, 9.381, 20.079], [8.502, 0.782, 15.632], [4.283, 3.835, 17.695], [2.923, 4.13, 21.826], [9.475, 2.374, 21.47], [0.438, 5.875, 20.07], [6.862, 9.364, 16.335], [8.178, 7.629, 21.844], [6.808, 4.129, 20.369], [0.12, 4.125, 21.888], [7.317, 0.232, 13.964], [2.97, 2.376, 19.87], [9.463, 9.63, 14.249], [2.924, 7.63, 21.821], [10.096, 7.876, 18.091], [8.249, 8.142, 17.308], [6.612, 7.764, 18.316], [9.472, 5.874, 21.469], [1.552, 0.701, 18.202], [8.177, 4.128, 21.843], [8.227, 9.386, 19.888], [3.435, 5.668, 17.869], [0.124, 0.626, 21.89], [2.709, 9.226, 14.34], [6.812, 0.63, 20.373], [1.928, 5.11, 12.2], [5.697, 2.379, 20.08], [6.808, 7.63, 20.37], [4.488, 7.081, 16.939], [4.13, 1.393, 17.044], [7.879, 8.624, 12.241], [5.841, 0.317, 13.471], [0.324, 2.884, 15.638], [6.546, 3.89, 12.026], [4.057, 7.389, 12.666], [6.978, 4.024, 18.122], [0.829, 7.895, 15.597], [0.79, 9.315, 14.21]]}, "structure_after_r2SCAN": {"cell_angstrom": [10.5, 10.5, 27.0], "elements": "O O O Si O Si O Si O O O Si Si O Si O Si O O Si O O O Si Si O O O Si Si O Si O Si O Si O Si O Si O O Si O Si O O O O Si O O O O O O O O O O Si O Si O Si O O O O O Si O Hf Hf O Hf O O O O O O Hf O Hf Hf O Hf O Hf O O O O O Hf Hf Hf O O Hf O Hf O O O O Hf Hf O O O Hf O O O Hf O O Hf O O O Hf O O O O O O Hf O Hf O O O Hf O O Hf O O Hf O O O Be Al O Be O O Al", "tags": "111010011010001111101001000000111001010101100100101101010011110010001110222112122122121111221112111212121121212122121122212221212111212212121221111111111", "positions_angstrom": [[2.461, 5.966, 9.764], [4.268, 3.821, 13.436], [4.622, 0.164, 9.653], [3.048, 6.274, 8.34], [7.809, 6.256, 11.461], [3.704, 4.766, 5.874], [3.866, 1.414, 7.385], [4.587, 0.626, 11.253], [1.02, 9.316, 12.486], [5.513, 8.206, 5.26], [9.784, 2.103, 14.212], [8.765, 9.824, 6.192], [5.03, 0.634, 8.202], [2.208, 0.648, 5.436], [2.322, 9.354, 11.524], [5.645, 7.329, 12.516], [5.64, 7.734, 8.691], [5.776, 10.4, 12.011], [8.364, 1.613, 9.734], [8.962, 6.721, 6.384], [2.24, 2.528, 15.787], [8.94, 5.704, 7.663], [10.147, 10.12, 5.348], [2.775, 4.821, 10.829], [7.987, 1.631, 8.179], [7.657, 6.452, 5.413], [0.04, 3.918, 8.82], [5.44, 9.821, 7.31], [5.764, 9.775, 5.703], [8.961, 4.293, 8.46], [10.107, 10.262, 9.666], [6.91, 7.584, 11.644], [1.333, 1.496, 8.698], [3.611, 1.467, 5.784], [2.461, 5.691, 5.271], [9.619, 3.664, 13.667], [8.666, 0.412, 7.382], [9.541, 0.946, 10.607], [1.766, 6.825, 7.518], [1.059, 10.39, 8.956], [6.324, 6.992, 7.457], [8.066, 4.382, 9.789], [5.051, 3.652, 12.01], [6.371, 1.542, 8.252], [6.106, 6.777, 5.852], [9.234, 4.081, 12.156], [8.414, 3.063, 7.53], [5.112, 5.533, 5.448], [4.392, 4.757, 10.995], [1.471, 6.856, 5.909], [6.452, 7.985, 9.997], [2.001, 9.522, 9.902], [4.819, 0.511, 5.108], [2.282, 3.438, 10.161], [8.879, 8.308, 6.788], [8.544, 4.339, 14.664], [3.632, 4.993, 7.495], [3.628, 3.132, 5.462], [3.287, 8.102, 11.633], [0.141, 2.11, 10.854], [8.508, 9.903, 13.069], [0.678, 4.074, 14.145], [1.202, 9.896, 5.854], [1.726, 8.403, 5.375], [7.922, 4.66, 11.385], [1.096, 9.805, 7.459], [4.09, 7.516, 8.538], [7.354, 10.024, 5.376], [9.022, 0.464, 12.0], [4.791, 2.229, 11.321], [0.934, 2.784, 9.611], [10.402, 6.494, 5.642], [4.545, 9.435, 21.454], [9.802, 9.43, 21.466], [5.691, 0.682, 21.888], [5.662, 9.345, 17.669], [2.062, 4.367, 18.264], [0.765, 2.43, 20.07], [3.11, 0.282, 11.804], [6.017, 5.934, 20.069], [5.688, 4.184, 21.883], [6.552, 0.588, 18.292], [4.541, 5.931, 21.454], [8.547, 2.43, 19.883], [3.361, 0.554, 15.372], [1.882, 0.682, 20.352], [1.185, 10.582, 15.604], [2.831, 2.554, 17.773], [10.619, 4.437, 16.641], [3.214, 7.761, 15.625], [0.768, 9.431, 20.071], [8.543, 5.933, 19.882], [9.477, 10.063, 17.019], [3.559, 6.676, 13.934], [2.507, 5.724, 16.036], [1.877, 7.68, 20.348], [2.696, 4.842, 14.033], [6.061, 2.445, 17.676], [8.974, 6.332, 16.602], [3.251, 0.686, 21.827], [0.877, 9.638, 17.389], [0.444, 7.676, 21.881], [0.618, 6.355, 17.039], [5.687, 7.682, 21.885], [7.252, 2.295, 16.123], [3.865, 9.5, 16.65], [8.506, 0.682, 21.845], [8.608, 4.142, 16.636], [4.542, 2.431, 21.456], [2.216, 7.38, 18.002], [3.29, 5.928, 19.865], [9.696, 2.267, 16.667], [1.879, 4.18, 20.349], [3.296, 9.442, 19.866], [4.839, 0.913, 14.281], [6.022, 9.435, 20.074], [8.641, 0.842, 15.634], [4.52, 3.896, 17.68], [3.248, 4.183, 21.822], [9.799, 2.427, 21.466], [0.762, 5.929, 20.066], [7.065, 9.411, 16.3], [8.502, 7.682, 21.839], [7.133, 4.182, 20.365], [0.444, 4.179, 21.884], [7.425, 0.256, 13.961], [3.295, 2.429, 19.865], [9.584, 9.632, 14.272], [3.248, 7.684, 21.817], [10.305, 7.948, 18.065], [8.481, 8.174, 17.218], [6.899, 7.834, 18.298], [9.797, 5.928, 21.465], [1.805, 0.761, 18.191], [8.501, 4.181, 21.839], [8.551, 9.439, 19.884], [3.702, 5.728, 17.866], [0.449, 0.679, 21.886], [2.868, 9.294, 14.35], [7.137, 0.683, 20.369], [2.062, 5.135, 12.215], [6.022, 2.432, 20.075], [7.132, 7.683, 20.366], [4.728, 7.135, 16.911], [4.35, 1.46, 17.035], [7.963, 8.628, 12.269], [5.96, 0.366, 13.448], [0.508, 2.906, 15.622], [6.64, 3.933, 12.044], [4.146, 7.425, 12.64], [7.231, 4.062, 18.141], [1.042, 7.98, 15.67], [0.946, 9.353, 14.25]]}, "run_times": ["melt and quench of 2 cells with the learned potential PET-MAD, 64 runs (153 atoms): 2,022 to 5,559 s each on 4 vCPUs (AMD EPYC, Intel Xeon).", "r²SCAN relaxation, 128 runs (153 atoms): 87 to 717 s each on 16 vCPUs (AMD EPYC, Intel Xeon).", "HSE06 single point, 4 runs (153 atoms): 352 to 826 s each on 16 vCPUs (AMD EPYC, Intel Xeon)."]}